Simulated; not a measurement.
{"what": "The passage of one HF molecule from the gas through monolayer h-BN with a triangular nine-atom hole (six B and three N) whose 9 rim atoms each carry one H.", "series": ["Gases through monolayer h-BN with a triangular nine-atom hole (six B and three N) whose 9 rim atoms each carry one H (the gas changes)", "HF through openings in monolayer h-BN (the opening changes)"], "method": "Plane-wave PAW DFT in VASP 6.6.1, with Gaussian smearing of 0.01 eV, and a correction of the energy for the cell's dipole. Structures, and every value that names no other method, are from r²SCAN+rVV10 on Γ alone, at its own lattice constant. Structures, paths and vibrations are on quicker settings (450 eV, coarser grids and softer datasets), and the values under energies are single points at 500 eV. At each minimum and top the next lower total moment was tried too. So was the next higher, if the free guest and the empty sheet have that much, if moments were opposed, or if the gap for turning a spin was under 1.2 eV. Where a low-lying state had two or more unpaired electrons on separate atoms, one start with those opposed was tried as well. The values of HSE06+D3(BJ), rev-vdW-DF2, RPBE+D3(0) are single points at those structures, from r²SCAN+rVV10's lowest spin state and any of another total within 0.4 eV, and not their own minima or saddles. D3 is added by the library dftd3, with no three-body term. The periodic cell is neutral, with one guest, and the sheet free-standing, with no substrate or field. Spin is collinear, with no spin–orbit coupling. Energies are static, with no zero-point or thermal terms, except where they say so.", "search": "The learned potential PET-MAD-S 1.6 proposed the structures. It relaxed the gas from 36 random places and turns within the sheet, each at a fixed height and within 3.1 Å of the defect's middle, and from ten above it. From 2 of the lowest of those in which the gas and the sheet stayed whole, it pulled the gas out to both sides, which gave 2 whole ways through. r²SCAN+rVV10 followed the lowest 2 unlike ones from end to end, by our own optimiser: each image was relaxed across the path, with a spring to its proposed place, and the saddles of any highest humps were then converged with no spring. A saddle's order was tested only in the gas's own vibrations. Minima were relaxed in r²SCAN+rVV10 with every atom free and the cell fixed. No way was tried on which the gas comes out in pieces or changes atoms with the sheet, and reactions weren't searched for, so a lower route or minimum may exist.", "lab_check": "This kind missed four of its five marks against measurements, in r²SCAN+rVV10, one of them only for want of two rates. The barriers out of bilayer silica's cage for Ar, Kr and Xe are 1% under, 11% over and 22% over those that we infer from release temperatures on Ru (Zhong et al., Adv. Funct. Mater. 29, 1806583), so their rise from Ar to Xe is 57% too steep. Ten wells on graphene are 19% deeper in all than values scaled from graphite's, and neon's twice as deep. Three wells' heights are within 4%. Of twelve measured limits on rates through perfect sheets, ten are met, and for two we have no rate. We found no measured barrier for a known vacancy, boundary or hole, so those are unchecked.", "known_errors": "The search can miss a lower path or minimum. Eight random cases were searched again, harder and from another seed: seven gave the same within 2 meV, and one a top 16% higher. In cells 1.8 times as large, three cases on graphene and h-BN had tops and wells within 7%. The other functionals are at the main one's lattice constant, so part of their spread is strain. In graphene and h-BN, RPBE gains about 0.8 eV for each Å by which the sheet's bonds lengthen in all, which can be most of a low barrier, and rev-vdW-DF2 a third of that. On the chalcogenides that turns the relaxations' noise into up to 0.01 eV, or all of helium's well. ", "definitions": "Energies count from the free, relaxed gas and the empty sheet, unless they say otherwise. The path runs from above the sheet to below it. A height is that of the gas's centre of mass over the sheet's middle plane, as that lies about the opening. A well is a minimum in which the gas is whole, and none of its atoms lies within 1.2 times their covalent radii's sum of one of the sheet's. A minimum that fails that test counts as bonded, but for a noble gas's. The energy that is simply called the well's is that of the lowest before the path's first hump, or where the faces are alike, of any deeper one after its last, whose mirror image would come first. One within the opening is any between the first and last humps, and can lie outside the sheet. The contacts are the shortest, and the tightest for the atoms' covalent radii, and needn't be whole shells. An element's widening is the mean move, away from the gas and within the sheet's plane, of its atom that is nearest to the gas and any up to 0.3 Å further. A tilt is the angle of the line from its F to its H from the upward normal.", "doubts": ["Some of these results are doubtful; see the notes after them."], "empty_sheet": {"cell": "B42N45H9", "lattice_constant_A": 2.498, "faces_are_alike": true, "widest_straight_channel_radius_to_the_nuclei_A": 2.01, "buckling_A": 2.07, "cell_moment_muB": 0, "gap_between_the_cells_levels_at_Γ_eV": {"r²SCAN+rVV10": 4.73, "HSE06+D3(BJ)": 5.16}, "about": "This is the lowest form that was found from starts near the plain cut. One whose atoms have hopped to other sites could be lower.", "largest_move_as_the_opening_relaxed_A": 2.0}, "free_gas": {"bonds_A": ["F–H 0.928"], "moment_muB": 0}, "outcome": "In r²SCAN+rVV10 the top lies under the free gas, so it's a barrier only to a molecule that has settled in a well.", "energies": {"top_over_the_free_gas_eV": {"r²SCAN+rVV10": -0.187, "HSE06+D3(BJ)": -0.113, "rev-vdW-DF2": -0.143, "RPBE+D3(0)": -0.202}, "well_over_the_free_gas_eV": {"r²SCAN+rVV10": -0.55, "HSE06+D3(BJ)": -0.49, "rev-vdW-DF2": -0.52, "RPBE+D3(0)": -0.51}, "well_within_the_opening_over_the_free_gas_eV": {"r²SCAN+rVV10": -0.55, "HSE06+D3(BJ)": -0.49, "rev-vdW-DF2": -0.52, "RPBE+D3(0)": -0.52}, "well_after_the_top_over_the_free_gas_eV": {"r²SCAN+rVV10": -0.45, "HSE06+D3(BJ)": -0.39, "rev-vdW-DF2": -0.41, "RPBE+D3(0)": -0.4}, "top_over_the_well_eV": {"r²SCAN+rVV10": 0.36, "HSE06+D3(BJ)": 0.38, "rev-vdW-DF2": 0.38, "RPBE+D3(0)": 0.31}, "top_over_the_well_within_the_opening_eV": {"r²SCAN+rVV10": 0.36, "HSE06+D3(BJ)": 0.38, "rev-vdW-DF2": 0.38, "RPBE+D3(0)": 0.31}}, "agreement": {"top_over_the_free_gas": "The 4 functionals span 0.089 eV (48% of r²SCAN+rVV10's value), and agree on the sign.", "well_over_the_free_gas": "The 4 functionals span 0.060 eV (11% of r²SCAN+rVV10's value), and agree on the sign.", "note": "At the top the sheet's bonds are 0.06 Å longer in all than when it is empty. By a fit across our cases, that alone lowers RPBE+D3(0)'s value by about 0.1 eV, as the sheet isn't at its own lattice constant, so the spread here isn't that of the fully relaxed methods."}, "the_gas's_vibrations_per_cm": {"about": "Harmonic, with the sheet held still, and negative where imaginary. Those under about 100 are within the noise.", "free": [4121], "at_the_top": [32, 49, 114, 426, 3985], "along_the_path": -282}, "what_zero_point_energy_would_add_to_the_top_eV": 0.031, "well_before_the_top": {"height_A": 0.58, "from_the_axis_A": 0.95, "tilt_degrees": 118, "own_bonds_A": ["F–H 0.972"], "closest_contacts_A": ["H to N 1.70"], "bader_charge_e": -0.08, "largest_move_of_a_sheet_atom_A": 0.39, "cell_moment_muB": 0, "gap_between_the_cells_levels_at_Γ_eV": {"r²SCAN+rVV10": 4.99, "HSE06+D3(BJ)": 5.47}}, "well_within_the_opening": {"height_A": -0.56, "from_the_axis_A": 0.96, "tilt_degrees": 62, "own_bonds_A": ["F–H 0.972"], "closest_contacts_A": ["H to N 1.70"], "bader_charge_e": -0.08, "widening_A": {"N": -0.03}, "largest_move_of_a_sheet_atom_A": 0.4, "cell_moment_muB": 0, "gap_between_the_cells_levels_at_Γ_eV": {"r²SCAN+rVV10": 4.99, "HSE06+D3(BJ)": 5.47}}, "well_after_the_top": {"height_A": -1.73, "from_the_axis_A": 1.39, "tilt_degrees": 60, "own_bonds_A": ["F–H 0.964"], "closest_contacts_A": ["H to N 1.75"], "bader_charge_e": -0.07, "largest_move_of_a_sheet_atom_A": 0.53, "cell_moment_muB": 0, "gap_between_the_cells_levels_at_Γ_eV": {"r²SCAN+rVV10": 4.84, "HSE06+D3(BJ)": 5.3}}, "top_of_the_path": {"height_A": -0.18, "from_the_axis_A": 0.45, "tilt_degrees": 81, "own_bonds_A": ["F–H 0.936"], "closest_contacts_A": ["F to H 2.29", "F to H 2.34", "F to H 2.43", "H to H 2.17", "H to H 2.20", "H to H 2.27"], "bader_charge_e": -0.02, "widening_A": {"H": 0.03}, "largest_move_of_a_sheet_atom_A": 0.13, "cell_moment_muB": 0, "gap_between_the_cells_levels_at_Γ_eV": {"r²SCAN+rVV10": 4.59, "HSE06+D3(BJ)": 5.19}, "energy_of_deforming_the_sheet_alone_eV": 0.04}, "path": {"about": "In r²SCAN+rVV10 on the quicker settings, with the smearing's entropy. Here energies count from the first image, in which the gas is already near the sheet, at about -0.04 eV from the free gas. The images include the saddles that were climbed. The others are only roughly relaxed, on springs, and can lie a few per cent over those. Of two humps that mirror each other only one was climbed.", "images_height_A": [4.32, 3.74, 3.2, 2.71, 2.45, 1.89, 1.54, 1.31, 0.92, 0.6, 0.06, -0.34, -0.18, -0.5, -0.59, -0.79, -0.97, -1.09, -1.06, -1.17, -1.5, -1.91, -2.32, -2.74, -3.23, -3.73, -4.3], "images_eV": [0.0, -0.02, -0.06, -0.12, -0.22, -0.35, -0.34, -0.43, -0.51, -0.54, -0.5, -0.34, -0.15, -0.43, -0.54, -0.48, -0.27, -0.23, -0.27, -0.37, -0.43, -0.44, -0.39, -0.32, -0.18, -0.07, -0.02], "images_tilt_degrees": [64, 65, 70, 81, 130, 145, 128, 131, 125, 118, 105, 90, 81, 76, 61, 70, 114, 138, 97, 73, 64, 57, 48, 40, 45, 62, 66], "saddles": [{"height_A": -0.18, "eV": -0.15}]}, "structures": {"about": "Cartesian positions in Å, from r²SCAN+rVV10, of the guest and then of 30 of the sheet's atoms about its way.", "cell": [[14.99, 8.654, 0.0], [-14.99, 8.654, 0.0], [0.0, 0.0, 14.0]], "empty": ["B 3.84 -0.76 -0.88", "N 5.05 -1.46 -0.52", "N 3.90 0.67 -1.01", "N -2.50 2.95 -0.01", "B -1.25 3.63 0.02", "N 0.00 2.94 0.02", "B 1.25 3.63 0.01", "N 2.50 2.95 0.03", "N -3.78 -3.62 0.42", "B -1.25 -5.03 0.27", "B -2.56 -2.91 0.72", "N -1.32 -3.64 0.64", "B 1.25 -5.03 -0.27", "N 1.32 -3.64 -0.65", "B 2.55 -2.91 -0.72", "N 3.78 -3.62 -0.43", "N 2.63 -1.51 -1.04", "N -5.05 -1.46 0.51", "B -3.84 -0.76 0.88", "N -2.63 -1.51 1.04", "N -3.91 0.66 1.02", "H -0.46 -3.17 0.88", "H -1.78 -1.03 1.28", "H -3.10 1.16 1.38", "H -2.51 1.96 -0.18", "H 0.00 1.93 0.02", "H 2.51 1.96 0.20", "H 3.10 1.16 -1.37", "H 1.78 -1.02 -1.28", "H 0.46 -3.17 -0.88"], "well_before_the_top": ["F 0.84 -0.34 0.60", "H 1.56 -0.81 0.14", "B 3.85 -0.75 -0.86", "N 5.04 -1.46 -0.47", "N 3.90 0.67 -0.99", "N -2.50 2.95 0.00", "B -1.25 3.63 0.04", "N 0.00 2.93 0.08", "B 1.24 3.63 0.06", "N 2.50 2.95 0.09", "N -3.78 -3.61 0.39", "B -1.25 -5.02 0.21", "B -2.55 -2.90 0.65", "N -1.31 -3.63 0.56", "B 1.25 -5.04 -0.33", "N 1.33 -3.66 -0.73", "B 2.56 -2.93 -0.74", "N 3.78 -3.61 -0.41", "N 2.61 -1.50 -1.01", "N -5.05 -1.46 0.51", "B -3.83 -0.76 0.84", "N -2.61 -1.50 0.95", "N -3.90 0.66 1.00", "H -0.46 -3.15 0.79", "H -1.74 -1.01 1.13", "H -3.09 1.15 1.36", "H -2.50 1.96 -0.17", "H 0.01 1.92 0.13", "H 2.48 1.96 0.30", "H 3.08 1.17 -1.30", "H 1.90 -1.11 -1.64", "H 0.47 -3.18 -0.95"], "well_within_the_opening": ["F -0.88 -0.28 -0.58", "H -1.58 -0.78 -0.12", "B 3.83 -0.76 -0.85", "N 5.05 -1.46 -0.51", "N 3.90 0.66 -1.02", "N -2.50 2.95 -0.07", "B -1.24 3.63 -0.05", "N 0.00 2.93 -0.07", "B 1.25 3.63 -0.04", "N 2.50 2.95 -0.01", "N -3.78 -3.61 0.42", "B -1.25 -5.04 0.33", "B -2.56 -2.93 0.75", "N -1.33 -3.66 0.74", "B 1.25 -5.02 -0.21", "N 1.32 -3.63 -0.56", "B 2.55 -2.90 -0.66", "N 3.78 -3.61 -0.40", "N 2.61 -1.50 -0.96", "N -5.04 -1.46 0.48", "B -3.85 -0.75 0.87", "N -2.61 -1.50 1.03", "N -3.91 0.67 1.01", "H -0.47 -3.18 0.96", "H -1.91 -1.12 1.65", "H -3.09 1.17 1.31", "H -2.48 1.96 -0.28", "H -0.01 1.92 -0.12", "H 2.50 1.96 0.15", "H 3.10 1.15 -1.37", "H 1.75 -1.01 -1.14", "H 0.46 -3.15 -0.79"], "well_after_the_top": ["F 0.78 1.12 -1.72", "H 0.43 1.89 -1.24", "B 3.82 -0.75 -0.84", "N 5.04 -1.46 -0.51", "N 3.87 0.68 -0.93", "N -2.49 2.94 0.06", "B -1.25 3.64 0.06", "N 0.02 2.92 0.11", "B 1.27 3.64 0.13", "N 2.51 2.96 0.22", "N -3.78 -3.62 0.39", "B -1.25 -5.03 0.21", "B -2.55 -2.92 0.68", "N -1.32 -3.65 0.59", "B 1.25 -5.03 -0.33", "N 1.32 -3.65 -0.70", "B 2.55 -2.90 -0.74", "N 3.78 -3.61 -0.45", "N 2.61 -1.50 -1.01", "N -5.05 -1.47 0.49", "B -3.84 -0.77 0.86", "N -2.62 -1.52 1.00", "N -3.91 0.66 1.02", "H -0.45 -3.18 0.81", "H -1.77 -1.03 1.23", "H -3.12 1.14 1.41", "H -2.49 1.95 -0.09", "H -0.01 2.00 0.54", "H 2.52 1.96 0.34", "H 3.05 1.15 -1.27", "H 1.77 -0.99 -1.25", "H 0.46 -3.17 -0.93"], "top_of_the_path": ["F -0.04 -0.40 -0.19", "H 0.00 -1.33 -0.05", "B 3.86 -0.77 -0.93", "N 5.06 -1.47 -0.54", "N 3.92 0.66 -1.06", "N -2.50 2.95 0.00", "B -1.25 3.63 0.01", "N 0.00 2.94 -0.01", "B 1.24 3.63 -0.03", "N 2.50 2.95 -0.02", "N -3.79 -3.61 0.44", "B -1.26 -5.02 0.26", "B -2.56 -2.91 0.76", "N -1.32 -3.64 0.66", "B 1.26 -5.03 -0.28", "N 1.33 -3.64 -0.67", "B 2.57 -2.91 -0.77", "N 3.79 -3.61 -0.44", "N 2.65 -1.53 -1.13", "N -5.06 -1.47 0.55", "B -3.85 -0.76 0.93", "N -2.65 -1.52 1.12", "N -3.91 0.66 1.05", "H -0.46 -3.22 0.97", "H -1.81 -1.02 1.35", "H -3.10 1.15 1.40", "H -2.50 1.95 -0.16", "H 0.00 1.93 -0.02", "H 2.50 1.95 0.14", "H 3.11 1.15 -1.41", "H 1.82 -1.02 -1.38", "H 0.47 -3.22 -1.00"]}, "notes_on_the_results": {"doubts": ["Another proposed path gave no reliable top, and could be lower."]}, "run_times": ["r²SCAN+rVV10 relaxations of the perfect sheet's unit in VASP, at eight lattice constants (2 atoms): 412 s on 8 vCPUs (AMD EPYC).", "starting structures, relaxed by the learned potential PET-MAD-S 1.6, 2 runs (96 atoms): 79 to 372 s each on 4 vCPUs (AMD EPYC, Intel Xeon).", "r²SCAN+rVV10 relaxation in VASP, with any trials of other spin states, 11 runs (96 to 98 atoms): 611 to 10,584 s each on 16 vCPUs (AMD EPYC, Intel Xeon).", "r²SCAN+rVV10 relaxation in VASP, with any trials of other spin states (2 atoms): 159 s on 8 vCPUs (Intel Xeon).", "a search for resting places and paths, by the learned potential PET-MAD-S 1.6 (98 atoms): 2,178 s on 8 vCPUs (Intel Xeon).", "r²SCAN+rVV10 relaxation of one image across its path, in VASP, 104 runs (98 atoms): 255 to 2,957 s each on 16 vCPUs (AMD EPYC, Intel Xeon).", "r²SCAN+rVV10 search for a saddle in VASP, which didn't settle, 2 runs (98 atoms): 5,599 to 6,900 s each on 16 vCPUs (AMD EPYC).", "r²SCAN+rVV10 search for a saddle in VASP, with the guest's vibrations and any trials of other spin states there, 3 runs (98 atoms): 5,003 to 6,008 s each on 16 vCPUs (AMD EPYC).", "single points in VASP, with any trials of other spin states, by r²SCAN+rVV10, rev-vdW-DF2, RPBE+D3(0), 5 runs (96 to 98 atoms): 693 to 1,148 s each on 16 vCPUs (AMD EPYC, Intel Xeon).", "single points in VASP, with any trials of other spin states, by r²SCAN+rVV10, HSE06+D3(BJ), 5 runs (96 to 98 atoms): 580 to 765 s each on 32 vCPUs (AMD EPYC, Intel Xeon).", "single points in VASP, with any trials of other spin states, by r²SCAN+rVV10 (96 atoms): 600 s on 16 vCPUs (Intel Xeon).", "the guest's vibrations by finite differences, in r²SCAN+rVV10, in VASP (2 atoms): 469 s on 8 vCPUs (AMD EPYC).", "single points in VASP, with any trials of other spin states, by r²SCAN+rVV10, rev-vdW-DF2, RPBE+D3(0) (2 atoms): 210 s on 8 vCPUs (AMD EPYC).", "single points in VASP, with any trials of other spin states, by r²SCAN+rVV10, HSE06+D3(BJ) (2 atoms): 156 s on 8 vCPUs (AMD EPYC).", "single points in VASP, with any trials of other spin states, by r²SCAN+rVV10 (2 atoms): 62 s on 8 vCPUs (AMD EPYC)."]}